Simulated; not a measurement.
{"subject": "Diffusion of one Ti adatom at a close-packed step of Cu(100)", "series": ["Adatoms at a close-packed step of Cu(100), in which the adatom changes", "Ti adatoms at a close-packed step of metals' fcc (100) faces, in which the substrate's metal changes"], "substrate": "The cell has Cu₈₀ and one adatom, in 10.07 × 11.54 Å at 84°, and is 22.9 Å high. It was cut from the fcc crystal (a = 3.561 Å in r²SCAN+rVV10), with close-packed rows along x, and its lowest 40 atoms are held. The slab is the vicinal (9 1 1) face, whose straight steps have no kinks and lie only four or five rows apart. The clean slab was relaxed in each semilocal method, also from one random shake, which found nothing lower by over 0.02 eV. No other reconstruction was tried, whatever the real face does.", "method": {"r²SCAN+rVV10": "Plane-wave PAW in the DFT code, with a cutoff of 450 eV (the middle of a smooth one), 3 × 3 k-points centred on Γ, Gaussian smearing of 0.15 eV extrapolated to zero, and a dipole correction. Spin is collinear, with a free moment. Each site and saddle is converged to 0.03 eV/Å on DFT's own forces, and each saddle's DFT curvature along its path is negative or nearly zero, unless a doubt says otherwise. Forces had an SCF tolerance of 1e-6 eV an atom, which is looser than the default. Each energy had the default, and the program's search for lower electronic states.", "PBEsol": "Converged in the same way at its own lattice constant (+0.1%), with a cutoff of 420 eV. Its points began at r²SCAN+rVV10's, and it had no search of its own for other sites or paths.", "RPBE": "Converged in the same way at its own lattice constant (+3.2%), with a cutoff of 420 eV. Its points began at r²SCAN+rVV10's, and it had no search of its own for other sites or paths.", "search": "The learned potential PET-MAD-S v1.6.0 and then PET-OMat-S v1.0.0, corrected to this case's 42 r²SCAN+rVV10 points, proposed the structures. From 21 unlike places it found 4 sites and traced 6 paths between sites, and 1 exchange with one surface atom, of which DFT followed the lowest if it came within about 0.6 eV of the hops. Every energy here is DFT's, but which sites a saddle joins, and the stability of each point in other directions, rest on that corrected potential.", "left_out": "The energies have no zero-point or thermal part, and no spin–orbit coupling. The cell is neutral, and the surface has no defects but those named."}, "known_errors": ["Against 5 measured barriers along steps, r²SCAN+rVV10's median error is 35% (0.27 eV), and against 10 measured Ehrlich–Schwoebel barriers it is 0.15 eV (120% of their mean size), with 0.68 eV the worst. PBEsol's are 39% and 136%, and RPBE's 30% and 98%. Always guessing the median measured value would err by 18% and 0.05 eV (44%), so both miss our marks. It was noticed afterwards that one measured descent probably counts from a trap at the step's brink. Counted so, r²SCAN+rVV10's median error falls to 0.10 eV (85%), which still misses. Real steps have kinks, at which descent can be easier. On flat faces, mostly of metals, r²SCAN+rVV10's barriers have a median error of 26% against 87 measurements, which misses our mark of 20%.", "Against 26 measured adsorption energies of metal atoms, nearly all on metals, r²SCAN+rVV10's median error is 26% (0.53 eV; always guessing the measured median gives 15%), and it binds too strongly in 21. That misses our mark of 10%.", "A harder search from other starts, begun on another potential, was made for 7 random cases of this sort (1 slower one had not ended, and may do worse). It changed none of 27 barriers by over 0.03 eV, and 1 more had a value in only one of the searches. Rearranged structures are only met by chance, and it met one over 0.1 eV below the usual search's lowest in none of those cases.", "In 4 random cases at steps, one more layer with a finer k-mesh and more vacuum changed barriers by a mean of 0.02 eV (4% of their mean size) and at most 0.05 eV, and adsorption energies by a mean of 0.01 eV (1% or less of their mean size) and at most 0.01 eV. It changed one case's Ehrlich–Schwoebel barriers by more, from +0.09 to -0.06 eV by a hop, and from -0.07 to -0.16 by exchange. Wider terraces weren't tried. "], "meanings": "An adsorption energy is from the clean slab and the free atom, and is negative where the atom binds. The terrace's hop runs along the step, between the first and second rows behind the edge's own. A barrier for descending counts from the lowest site at the brink, or from the terrace's if the brink has none. An Ehrlich–Schwoebel barrier is the descent's saddle less that of the terrace's hop. In an exchange the adatom takes the place of an atom of the edge, and pushes it out to the step's foot. Exchange on the terrace and along the foot isn't covered, though on some (100) faces it is the terrace's easier move.", "energies_eV": {"barrier for hopping on the terrace": {"r²SCAN+rVV10": 0.392, "PBEsol": 0.558, "RPBE": 0.456}, "barrier for hopping along the step's foot": {"r²SCAN+rVV10": 0.242, "PBEsol": 0.314, "RPBE": 0.254}, "barrier for descending by a hop": {"r²SCAN+rVV10": 0.92, "PBEsol": 1.166, "RPBE": 0.94}, "Ehrlich–Schwoebel barrier, by a hop": {"r²SCAN+rVV10": 0.68, "PBEsol": 0.773, "RPBE": 0.605}, "barrier for descending by exchange": {"r²SCAN+rVV10": 0.448, "PBEsol": 0.366, "RPBE": 0.302}, "Ehrlich–Schwoebel barrier, by exchange": {"r²SCAN+rVV10": 0.209, "PBEsol": -0.027, "RPBE": -0.033}, "energy at the step's foot, from the terrace": {"r²SCAN+rVV10": -0.663, "PBEsol": -0.702, "RPBE": -0.589}, "adsorption energy at the step's foot": {"r²SCAN+rVV10": -4.117, "PBEsol": -4.842, "RPBE": -3.686}}, "agreement_between_methods": ["The barrier for hopping along the step's foot spans 0.072 eV among these 3 methods, or 27% of their mean size.", "They disagree on the sign of the Ehrlich–Schwoebel barrier, by exchange.", "The adsorption energy at the step's foot spans 1.156 eV among these 3 methods, or 27% of their mean size.", "Of descent by a hop and descent by exchange, descent by exchange is lower in r²SCAN+rVV10, PBEsol and RPBE."], "rates_per_second": {"about": "At 25, 100, 250 and 400 °C, for crossing one copy of that saddle from the site that its barrier counts from, by transition-state theory with no tunnelling or recrossing. Every method takes r²SCAN+rVV10's prefactors, which treat the adatom alone, on a held slab, as a quantum harmonic oscillator. The prefactors haven't been checked against measurements, and an error of 0.1 eV in a barrier changes a rate 49-fold at 25 °C and 5.6-fold at 400 °C.", "hopping on the terrace": {"prefactor": "3.5e12, 3.5e12, 3.5e12, 3.5e12 (from vibrations of 3.6, 3.7 and 5.5 THz at the site, and 3.5 and 6.1 THz across the saddle)", "r²SCAN+rVV10": "8.3e5, 1.8e7, 5.8e8, 4.0e9", "PBEsol": "1.3e3, 1.0e5, 1.5e7, 2.3e8", "RPBE": "6.9e4, 2.4e6, 1.4e8, 1.3e9", "fastest_over_slowest": "6.4e2, 1.7e2, 40, 17"}, "hopping along the step's foot": {"prefactor": "2.8e12, 2.8e12, 2.8e12, 2.8e12 (from vibrations of 2.9, 4.4 and 5.6 THz at the site, and 4.2 and 5.9 THz across the saddle)", "r²SCAN+rVV10": "2.2e8, 1.5e9, 1.3e10, 4.3e10", "PBEsol": "1.4e7, 1.6e8, 2.6e9, 1.2e10", "RPBE": "1.4e8, 1.0e9, 9.9e9, 3.5e10", "fastest_over_slowest": "16, 9.4, 4.9, 3.5"}, "descending by a hop": {"prefactor": "4.8e12, 4.8e12, 4.8e12, 4.7e12 (from vibrations of 3.7, 3.7 and 5.5 THz at the site, and 2.9 and 5.5 THz across the saddle)", "r²SCAN+rVV10": "1.4e-3, 1.8e0, 6.5e3, 6.1e5", "PBEsol": "9.4e-8, 8.6e-4, 2.8e1, 8.8e3", "RPBE": "6.2e-4, 9.7e-1, 4.2e3, 4.4e5", "fastest_over_slowest": "1.4e4, 2.1e3, 2.3e2, 69"}, "descending by exchange": {"prefactor": "3.5e12, 3.5e12, 3.5e12, 3.5e12 (assumed to be that for hopping on the terrace, so these rates may be tenfold off or more)", "r²SCAN+rVV10": "9.4e4, 3.1e6, 1.7e8, 1.5e9", "PBEsol": "2.3e6, 4.0e7, 1.0e9, 6.3e9", "RPBE": "2.8e7, 2.9e8, 4.3e9, 1.9e10", "fastest_over_slowest": "2.9e2, 94, 25, 12"}}, "sites_and_saddles_in_r²SCAN+rVV10": {"terrace site": {"nearest_neighbours_A": "1 Cu at 2.50, 1 Cu at 2.52, 1 Cu at 2.53, 1 Cu at 2.54", "distance_beyond_the_edge's_row_A": -3.76, "height_over_the_edge's_row_A": 1.82, "most_displaced_atom_of_the_slab": "Cu, by 0.06 Å", "adatom's_Bader_charge_e": 0.96, "adatom's_Hirshfeld_moment_muB": 1.83, "cell's_moment_muB": 2.03, "change_in_the_work_function_eV": -0.73, "atoms_around_the_adatom_A": "Ti 0.00 0.00 0.00; Cu -1.27 -0.96 -1.93; Cu 1.31 -0.98 -1.92; Cu 1.28 1.54 -1.54; Cu -1.28 1.56 -1.53; Cu 0.01 0.57 -3.47"}, "saddle on the terrace": {"energy_over_the_terrace_site_eV": 0.392, "nearest_neighbours_A": "1 Cu at 2.37, 1 Cu at 2.40", "distance_beyond_the_edge's_row_A": -3.78, "height_over_the_edge's_row_A": 1.92, "most_displaced_atom_of_the_slab": "Cu, by 0.14 Å", "adatom's_Bader_charge_e": 0.92, "adatom's_Hirshfeld_moment_muB": 1.93, "cell's_moment_muB": 2.14, "change_in_the_work_function_eV": -0.76, "adatom's_rough_share_of_the_motion_along_the_path": 0.95, "atoms_around_the_adatom_A": "Ti 0.00 0.00 0.00; Cu 0.00 -0.98 -2.16; Cu 0.00 1.66 -1.73; Cu -2.46 -0.90 -1.96; Cu 2.47 -0.91 -1.96; Cu 2.47 1.53 -1.59; Cu -2.47 1.54 -1.59; Cu -1.27 0.61 -3.58; Cu 1.27 0.61 -3.58; Cu 0.00 -3.39 -2.39"}, "site at the brink": {"energy_over_the_terrace_site_eV": 0.153, "nearest_neighbours_A": "1 Cu at 2.49, 1 Cu at 2.51, 1 Cu at 2.55, 1 Cu at 2.56", "distance_beyond_the_edge's_row_A": -1.3, "height_over_the_edge's_row_A": 1.8, "most_displaced_atom_of_the_slab": "Cu, by 0.07 Å", "adatom's_Bader_charge_e": 0.94, "adatom's_Hirshfeld_moment_muB": 1.9, "cell's_moment_muB": 2.27, "change_in_the_work_function_eV": -0.8, "atoms_around_the_adatom_A": "Ti 0.00 0.00 0.00; Cu -1.27 -0.93 -1.93; Cu 1.32 -0.95 -1.92; Cu 1.28 1.57 -1.56; Cu -1.27 1.58 -1.56; Cu 0.01 0.63 -3.45"}, "saddle of the descent by a hop": {"energy_over_the_terrace_site_eV": 1.073, "nearest_neighbours_A": "1 Cu at 2.41, 1 Cu at 2.42", "distance_beyond_the_edge's_row_A": 0.59, "height_over_the_edge's_row_A": 1.88, "most_displaced_atom_of_the_slab": "Cu, by 0.08 Å", "adatom's_Bader_charge_e": 0.79, "adatom's_Hirshfeld_moment_muB": 2.28, "cell's_moment_muB": 2.67, "change_in_the_work_function_eV": -0.89, "adatom's_rough_share_of_the_motion_along_the_path": 0.95, "atoms_around_the_adatom_A": "Ti 0.00 0.00 0.00; Cu 1.30 -0.30 -2.01; Cu -1.31 -0.30 -2.01; Cu 0.00 1.33 -3.30; Cu -1.25 -2.74 -2.25; Cu 1.26 -2.75 -2.25; Cu 0.00 -1.24 -3.84"}, "saddle of the descent by exchange": {"energy_over_the_terrace_site_eV": 0.601, "nearest_neighbours_A": "1 Cu at 2.37, 1 Cu at 2.41, 1 Cu at 2.55, 1 Cu at 2.64", "distance_beyond_the_edge's_row_A": -1.0, "height_over_the_edge's_row_A": 1.37, "most_displaced_atom_of_the_slab": "Cu, by 0.97 Å, with its neighbours 2 Cu at 2.33, 1 Ti at 2.41, 1 Cu at 2.55 Å", "adatom's_Bader_charge_e": 1.05, "adatom's_Hirshfeld_moment_muB": 1.65, "cell's_moment_muB": 2.15, "change_in_the_work_function_eV": -0.53, "adatom's_rough_share_of_the_motion_along_the_path": 0.42, "atoms_around_the_adatom_A": "Ti 0.00 0.00 0.00; Cu -0.78 -1.56 -1.60; Cu -0.68 2.13 -0.90; Cu 1.86 1.32 -1.15; Cu 1.80 -1.25 -1.47; Cu 0.53 0.26 -2.94; Cu -3.06 1.26 -1.15; Cu -1.90 0.26 -3.00; Cu -3.20 -1.24 -1.51; Cu 0.64 2.79 -2.71; Cu 0.58 -2.24 -3.46"}, "site at the step's foot": {"energy_over_the_terrace_site_eV": -0.663, "nearest_neighbours_A": "1 Cu at 2.50, 1 Cu at 2.56, 1 Cu at 2.58, 1 Cu at 2.61, 1 Cu at 2.67", "distance_beyond_the_edge's_row_A": 2.53, "height_over_the_edge's_row_A": 0.18, "most_displaced_atom_of_the_slab": "Cu, by 0.07 Å", "adatom's_Bader_charge_e": 1.07, "adatom's_Hirshfeld_moment_muB": 1.67, "cell's_moment_muB": 1.94, "change_in_the_work_function_eV": -0.47, "atoms_around_the_adatom_A": "Ti 0.00 0.00 0.00; Cu 1.13 -0.91 -2.03; Cu 1.12 1.60 -1.66; Cu -0.18 -2.51 -0.56; Cu -1.45 -0.88 -1.97; Cu -1.41 1.58 -1.62; Cu 2.31 -2.43 -0.54; Cu -0.16 0.59 -3.58; Cu -2.67 -2.45 -0.55"}, "saddle along the step's foot": {"energy_over_the_terrace_site_eV": -0.421, "nearest_neighbours_A": "1 Cu at 2.40, 1 Cu at 2.53, 2 Cu at 2.68", "distance_beyond_the_edge's_row_A": 2.38, "height_over_the_edge's_row_A": 0.33, "most_displaced_atom_of_the_slab": "Cu, by 0.19 Å", "adatom's_Bader_charge_e": 1.05, "adatom's_Hirshfeld_moment_muB": 1.75, "cell's_moment_muB": 2.05, "change_in_the_work_function_eV": -0.5, "adatom's_rough_share_of_the_motion_along_the_path": 0.92, "atoms_around_the_adatom_A": "Ti 0.00 0.00 0.00; Cu -0.01 -0.76 -2.28; Cu -0.01 1.76 -1.81; Cu 1.23 -2.28 -0.66; Cu -1.25 -2.28 -0.66; Cu 2.49 -0.68 -2.04; Cu -2.51 -0.68 -2.04; Cu 2.47 1.76 -1.73; Cu -2.49 1.77 -1.73; Cu 1.27 0.78 -3.72; Cu -1.29 0.78 -3.72; Cu -0.01 -3.26 -2.56"}}, "clean_surface": {"work_function_eV": {"r²SCAN+rVV10": 4.56, "PBEsol": 4.6, "RPBE": 4.28}}, "free_atom": {"moment_muB": {"r²SCAN+rVV10": 4.0, "PBEsol": 4.0, "RPBE": 3.7}, "note": "Each is that method's lowest state, while the real atom has 2 unpaired electrons (by ASE's table)."}, "run_times": ["r²SCAN+rVV10 relaxation of a bulk metal in the DFT code (1 atoms): 8 s on 8 vCPUs (AMD EPYC).", "r²SCAN+rVV10 relaxation of a clean slab (80 atoms): 394 s on 16 vCPUs (AMD EPYC).", "search for sites and paths on the learned potential PET-MAD-S v1.6.0 (81 atoms): 302 s on 8 vCPUs (AMD EPYC).", "r²SCAN+rVV10 single points that steer the search in the DFT code, 5 runs (81 atoms): 250 to 1,180 s each on 16 vCPUs (AMD EPYC, Intel Xeon, Intel Xeon 6975P-C).", "search for sites and paths on the learned potential PET-OMat-S v1.0.0, corrected to the DFT points so far, 2 runs (81 atoms): 229 to 308 s each on 8 vCPUs (AMD EPYC, Intel Xeon).", "r²SCAN+rVV10 points that settle a minimum, and its search for lower states, in the DFT code, 3 runs (81 atoms): 1,477 to 2,560 s each on 16 vCPUs (AMD EPYC).", "r²SCAN+rVV10 points that settle a saddle, and its search for lower states, in the DFT code, 4 runs (81 atoms): 1,828 to 4,927 s each on 16 vCPUs (AMD EPYC, Intel Xeon).", "r²SCAN+rVV10 single point of a clean slab, with the search for lower states, in the DFT code (80 atoms): 399 s on 16 vCPUs (AMD EPYC).", "r²SCAN+rVV10 states of a free atom in the DFT code (1 atoms): 146 s on 8 vCPUs (AMD EPYC).", "r²SCAN+rVV10 single points for the adatom's vibrations in the DFT code, 6 runs (81 atoms): 1,496 to 2,126 s each on 16 vCPUs (AMD EPYC, AMD EPYC 9755, Intel Xeon, Intel Xeon 6975P-C).", "PBEsol relaxation of a bulk metal in the DFT code (1 atoms): 7 s on 8 vCPUs (AMD EPYC).", "PBEsol relaxation of a clean slab, 2 runs (80 atoms): 33 to 232 s each on 16 vCPUs (AMD EPYC).", "PBEsol single point of a clean slab, with the search for lower states, in the DFT code (80 atoms): 256 s on 16 vCPUs (AMD EPYC).", "PBEsol states of a free atom in the DFT code (1 atoms): 24 s on 8 vCPUs (AMD EPYC).", "PBEsol points that settle a minimum, and its search for lower states, in the DFT code, 3 runs (81 atoms): 505 to 830 s each on 16 vCPUs (AMD EPYC, Intel Xeon).", "PBEsol points that settle a saddle, and its search for lower states, in the DFT code, 4 runs (81 atoms): 411 to 802 s each on 16 vCPUs (AMD EPYC, Intel Xeon, Intel Xeon 6975P-C).", "RPBE relaxation of a bulk metal in the DFT code (1 atoms): 6 s on 8 vCPUs (AMD EPYC).", "RPBE relaxation of a clean slab, 2 runs (80 atoms): 34 to 230 s each on 16 vCPUs (AMD EPYC).", "RPBE single point of a clean slab, with the search for lower states, in the DFT code (80 atoms): 323 s on 16 vCPUs (AMD EPYC).", "RPBE states of a free atom in the DFT code (1 atoms): 65 s on 8 vCPUs (AMD EPYC).", "RPBE points that settle a minimum, and its search for lower states, in the DFT code, 3 runs (81 atoms): 797 to 1,766 s each on 16 vCPUs (AMD EPYC, Intel Xeon).", "RPBE points that settle a saddle, and its search for lower states, in the DFT code, 4 runs (81 atoms): 745 to 1,283 s each on 16 vCPUs (AMD EPYC, Intel Xeon)."]}